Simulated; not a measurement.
{"property": "capture of carriers at a defect's level", "host": "bixbyite In₂O₃", "formula": "In2O3", "space_group": "Ia-3", "defect": "an interstitial F", "symbol": "F_i", "level": "(0/-1)", "series": ["Capture at the levels of F_i in bixbyite In₂O₃", "Capture at the (0/-1) level of F_i in bixbyite In₂O₃, alone and with a neighbouring defect", "Capture at the (0/-1) level of interstitials in bixbyite In₂O₃", "Capture at the (0/-1) level of interstitial F, in several hosts"], "method": "Every value is calculated by DFT, and not measured, in our plane-wave PAW DFT code. Each is under its method's name: the screened hybrid HSE06; DD-r²SCAN, which is r²SCAN with a share of 1/ε∞ = 0.232 of unscreened exact exchange; the middle-range hybrid HISS; or plain r²SCAN, whose gap is too narrow. The cell has 160 sites, on r²SCAN's lattice, with one mean-value k-point and smooth cutoffs centred on 510 eV (HSE06 and HISS) and 570 eV (DD-r²SCAN and r²SCAN). Each charge's start came from a search of many sites, shapes and spins in r²SCAN and HSE06, on an earlier build. HSE06 relaxed those starts. To find two states that a downhill path joins, one charge's structure is then given the other charge and relaxed. Each method relaxed both states at those spins, and followed each along the line through the minima, with closed shells kept unpolarised. Lower electronic states were searched for at both minima's structures, and not at the other points. The points take a looser SCF tolerance than the default, which moved a test's energy by under 0.2 meV. Where the carrier leaves its orbital on the defect, the difference of the two curves is extended as a straight line. Levels have Kumagai and Oba's correction (Phys. Rev. B 89, 195205), and count from that method's own band edges. The ions beyond the cell are added, as a second vibration that a point charge displaces, to the relaxation energies, Huang–Rhys factors, light, barriers and cross-sections. Cross-sections follow Alkauskas, Yan and Van de Walle (Phys. Rev. B 90, 075202), on each method's anharmonic curves. All take HSE06's electron–phonon coupling with the bands within 26 meV of the edge, uncorrected for the cell's charge, and a point charge's Sommerfeld factor at HSE06's harmonic mean mass. That analysis is by our own code. There is no spin–orbit coupling, dispersion term, vibrational entropy or narrowing of the gap by vibrations.", "lab_check": {"result": "This kind missed most of the marks that were set before it was compared with measurements. Only its levels passed. The figures are HSE06's, mostly for Si, Ge and GaN, and no gate oxide or silicon nitride was checked.", "levels": "Passed in HSE06 and DD-r²SCAN, and missed in the other two. 55 of 57 were found, and missed by 0.13 eV on average (10% of the gap), and by up to 0.67. DD-r²SCAN's missed by 0.13, HISS's by 0.18 and r²SCAN's by 0.28. Differences within a host missed by 0.14 eV, which is 90% of their mean size, though those over 0.2 eV had the right sign in 93% of pairs. The only three in oxides (Ga₂O₃ and ZnO) were all about 0.4 eV too shallow (34 to 71% of their depth). HSE06's gaps of GaN and AlN are 8% too narrow, and the other hybrids' 5 to 16% too wide. Oxides' gaps may be further off.", "relaxation_energies": "Missed. 20 were too large by 0.17 eV on average (53% of the measured mean), as an offset and not a factor, and the other hybrids' were larger still. In GaN about 0.07 eV of that comes from how the measured ones are defined. Changes within a host were good to 28%, and those over 0.1 eV had the right sign in 96% of pairs. Ten phonon energies were 37% too low, largely as they leave out the ions beyond the cell.", "light": "Missed. All 16 energies were too low, by 0.45 eV on average (17%; DD-r²SCAN's missed by 12% and HISS's by 11%) and by up to 1.3 in ZnO, though changes over 0.2 eV within a host all had the right sign. Ten widths in GaN were within 11% on average, but their order was unreliable.", "cross_sections": "Missed badly. 30 of 44 got a value. The 16 that release under three times their relaxation energy were off by a median factor of 10, and by up to 10⁵. The other 14 were off by a median factor of about 6,000, and by up to 10¹⁰ or more, nearly all too low, as were all 7 at attractive centres.", "barriers": "Missed. The cross-sections' own had a value for only 11, which missed by 0.02 eV on average, or as much as their size. Of the 16 classical barriers on the curves, 8 were under 0.1 eV, and the rest were 0.12 to 2.3 eV. So a high barrier or a small cross-section here doesn't show that the real capture is slow."}, "known_error": "A random sample, of 69 levels of 25 defects, was repeated in HSE06 in a cell about twice as large, at one k-point. In gaps over 2 eV the levels moved by 0.3% of the gap on average, the relaxation energies by 1.5% of their mean and the barriers by 5% of theirs. In narrower gaps those were 1.3%, 7% and 27%, the last mostly in a few cases. Cross-sections typically moved under twofold, but at worst by over 10⁵ (in Ge). By the later, fuller set of those repeats, about one in nine distances between the minima, and one in seven Huang–Rhys factors, moved by 10% or more. Searching 26 crossings in all coordinates changed their barriers by about 20% of their mean, and lowered 5 by over 0.1 eV. In a small cell, VASP's HSE06 repeated 172 sums of the two relaxation energies to 0.3% of their mean in the wider gaps, and to 0.5% in the narrower. In one more it ended in another electronic state, and was 55% higher. A barrier that rests on an extended curve is rough. Searching 61 defects again, with three times the random moves, found a lower state at 7 of their 183 stable charges (4%).", "definitions": "Q is the mass-weighted distance along the straight line from the higher charge's minimum (x = 0) to the lower's (x = 1). A charge's relaxation energy is its energy at the other's structure above its own minimum. Its phonon energy is from the cell's curvature along Q about that minimum, and its Huang–Rhys factor counts the phonons in its relaxation. A barrier on the curves is the least classical energy at which the two states meet, with the carrier at its band's edge. Tunnelling or a crossing off the line can make a real activation energy far lower, and a repulsive centre's field adds to it. Marcus's is (released − λ)²/4λ, for the mean relaxation energy λ, where the two are within twofold. A capture is inverted if it releases more than the final charge's relaxation energy. Light's energies are vertical ones, between the level and that band's edge. They're given where they lie in the gap and both charges keep the carrier on the defect, and don't show that it glows. A width is at half height, for a Gaussian. It takes one vibration along the line for all those in the cell, and so is narrower than they would give wherever soft and stiff ones both take part. A cross-section is for direct capture by many phonons alone, into one final structure, and is the coefficient over √(3kT/m), with the density-of-states mass. It leaves out capture through excited or hydrogen-like states, other vibrations, Auger capture and light, so a real one can be far larger. The carrier is taken to be in its band, though many oxides trap holes by themselves. A host's atom between the sites, with an empty site beside it, has sometimes just swung aside by about 1 Å, with its bonds whole. A small v is a vacancy.", "notes_with_values_in_HSE06_unless_they_name_another_method": ["In this host HSE06 traps a hole with no defect, about 0.12 eV from its band's edge. So a defect binds one only by as much as its level is deeper than that.", "Some of these results are doubtful; see the notes after them."], "band_gap_eV": {"HSE06": 2.6, "DD-r²SCAN": 3.52, "HISS": 3.55, "r²SCAN": 1.67}, "level_above_valence_band_eV": {"HSE06": 0.99, "DD-r²SCAN": 1.55, "HISS": 1.53, "r²SCAN": 0.3}, "distance_between_the_minima_u½Å": {"HSE06": 5.68, "DD-r²SCAN": 5.6, "HISS": 5.55, "r²SCAN": 5.57}, "longest_move_of_an_atom_Å": {"HSE06": 0.69, "DD-r²SCAN": 0.67, "HISS": 0.65, "r²SCAN": 0.68}, "part_of_each_relaxation_energy_from_ions_beyond_the_cell_eV": 0.22, "states": [{"charge": 0, "net_spin_μB": 1, "structure_in_HSE06": "One F lies between the sites, with 3 In at 2.12 to 2.62 Å and 4 O at 2.25 to 2.71 Å. Of the host's other atoms, these have drawn apart: O–In from 2.21 to 3.16 Å.", "relaxation_is_a_rough_one_from_an_extended_curve_in": "HSE06, DD-r²SCAN, HISS and r²SCAN", "relaxation_energy_eV": {"HSE06": 1.26, "DD-r²SCAN": 1.34, "HISS": 1.57, "r²SCAN": 0.8}, "phonon_energy_meV": {"HSE06": 20, "DD-r²SCAN": 21, "HISS": 22, "r²SCAN": 17}, "Huang_Rhys_factor": {"HSE06": 54.0, "DD-r²SCAN": 56.0, "HISS": 64.0, "r²SCAN": 36.0}}, {"charge": -1, "net_spin_μB": 0, "structure_in_HSE06": "One F lies between the sites, with 4 In at 2.23 to 2.45 Å and 6 O at 2.45 to 2.56 Å.", "relaxation_energy_eV": {"HSE06": 1.71, "DD-r²SCAN": 1.75, "HISS": 1.78, "r²SCAN": 1.52}, "phonon_energy_meV": {"HSE06": 27, "DD-r²SCAN": 27, "HISS": 27, "r²SCAN": 26}, "Huang_Rhys_factor": {"HSE06": 59.0, "DD-r²SCAN": 60.0, "HISS": 61.0, "r²SCAN": 53.0}}], "electron_capture": {"reaction": "F_i(0) + e⁻ → F_i(-1)", "centre": "neutral", "energy_released_eV": {"HSE06": 1.61, "DD-r²SCAN": 1.97, "HISS": 2.01, "r²SCAN": 1.37}, "barrier_on_the_curves_eV": {"HSE06": 0.0, "DD-r²SCAN": 0.01, "HISS": 0.01, "r²SCAN": 0.0}, "Marcus's_barrier_eV": {"HSE06": 0.0, "DD-r²SCAN": 0.03, "HISS": 0.02, "r²SCAN": 0.01}, "emitted_light_eV": {"DD-r²SCAN": 0.21, "HISS": 0.23}, "no_cross_section": "No usable electron–phonon coupling was obtained."}, "hole_capture": {"reaction": "F_i(-1) + h⁺ → F_i(0)", "centre": "attractive", "energy_released_eV": {"HSE06": 0.99, "DD-r²SCAN": 1.55, "HISS": 1.53, "r²SCAN": 0.3}, "barrier_rests_on_an_extended_curve_in": "HSE06, DD-r²SCAN, HISS and r²SCAN", "barrier_on_the_curves_eV": {"HSE06": 0.02, "DD-r²SCAN": 0.02, "HISS": 0.0}, "Marcus's_barrier_eV": {"HSE06": 0.04, "DD-r²SCAN": 0.0, "HISS": 0.0, "r²SCAN": 0.16}, "absorbed_light_that_frees_the_carrier_eV": {"DD-r²SCAN": 3.31, "HISS": 3.31}, "doubts_on_the_cross_section": "A value over 8.5e-15 cm² passes what s-wave scattering allows at 300 K, so it only shows that the capture is very fast.", "direct_multiphonon_cross_section_at_300_K_cm²": {"HSE06": 1.8e-13, "DD-r²SCAN": 2.5e-13, "HISS": 3.6e-13, "r²SCAN": 7.2e-15}, "its_range_among_the_hybrids_in_decades": 0.3, "in_HSE06": {"coupling_eV_per_u½Å": 0.0075, "coupling_taken_at": "F_i(0)", "Sommerfeld_factor_at_300_K": 33.0, "coefficient_at_300_K_cm³_per_s": 9.4e-07, "cross_section_cm²": {"150 K": 3.2e-13, "450 K": 1.2e-13}, "its_activation_energy_near_300_K_eV": -0.02}}, "agreement_between_methods": {"the_level_lies": {"in the gap's lower half": "HSE06, DD-r²SCAN, HISS and r²SCAN"}, "the_lower_barrier_on_the_curves_is": {"neither, within 0.05 eV or both too high": "HSE06, DD-r²SCAN and HISS", "the electron's": "r²SCAN"}, "the_electron's_capture_is": {"not inverted": "HSE06 and r²SCAN", "inverted": "DD-r²SCAN and HISS"}, "the_hole's_capture_is": {"not inverted": "HSE06, HISS and r²SCAN", "inverted": "DD-r²SCAN"}, "range_of_λ_among_the_hybrids_as_percent_of_its_mean": 12}, "atoms_in_HSE06": {"orbital_that_takes_the_carrier": "By Löwdin's projections at x = 0.5 and one k-point, which can make like atoms differ, it has 70% on O1 (mostly p), 6% on F1 (mostly p) and 5% on O9 (mostly p), and 3% on the half of the atoms that is furthest from the defect.", "bonds_and_near_distances_that_change_most_Å_from_0_to_-1": ["O1–In1 3.158 → 2.323", "In4–F1 3.048 → 2.446", "In3–F1 2.620 → 2.228", "O7–In1 2.144 → 2.280", "O1–In5 2.264 → 2.143", "In1–F1 2.123 → 2.227"], "columns": "atom | place at x = 0, in Å from the defect's middle | move to x = 1, in Å | moments at x = 0 and 1, in μB | Bader charges likewise", "nearest_atoms": ["F1 | 0.00 0.00 0.00 | -0.67 0.10 0.10 | 0.08 0.00 | -0.78 -0.81", "In1 | 0.61 1.70 -1.11 | 0.08 -0.17 0.19 | 0.00 0.00 | 2.00 2.02", "In2 | 0.30 -1.42 1.61 | 0.05 0.14 -0.09 | 0.01 0.00 | 2.03 2.02", "O1 | 1.92 -0.03 1.18 | -0.22 0.24 -0.47 | 0.81 0.00 | -0.78 -1.30", "O2 | -0.85 0.69 -2.26 | 0.07 0.02 -0.01 | 0.00 0.00 | -1.30 -1.30", "O3 | -1.28 -2.22 0.24 | 0.00 -0.05 -0.03 | 0.00 0.00 | -1.30 -1.30", "In3 | -2.09 -0.93 -1.28 | -0.01 0.01 0.01 | 0.00 0.00 | 2.00 2.02", "O4 | -0.73 0.20 2.60 | 0.03 0.02 0.06 | 0.00 0.00 | -1.31 -1.30", "O5 | -0.83 2.62 0.13 | 0.03 0.03 0.01 | 0.00 0.00 | -1.31 -1.31", "O6 | 1.94 0.21 -2.05 | 0.01 -0.05 -0.08 | 0.00 0.00 | -1.31 -1.32", "In4 | -2.11 1.55 1.55 | 0.03 -0.04 -0.04 | 0.00 0.00 | 1.99 2.00", "In5 | 2.94 -0.98 -0.60 | 0.01 0.03 0.01 | 0.01 0.00 | 1.98 1.97", "O7 | 1.53 2.96 -2.59 | -0.01 -0.04 0.06 | 0.00 0.00 | -1.31 -1.31", "O8 | 4.29 0.63 0.15 | 0.04 -0.01 0.01 | 0.00 0.00 | -1.31 -1.32", "O9 | 3.93 0.16 2.93 | 0.01 -0.01 0.02 | 0.06 0.00 | -1.29 -1.32", "O10 | -0.74 -4.89 0.62 | 0.01 -0.02 0.00 | 0.00 0.00 | -1.32 -1.32"]}, "curves_in_HSE06": {"columns": "x | Q in u½Å | the cell's energy in eV above its own minimum, of F_i(0) | of F_i(-1). Brackets mark a point that the curve leaves out, as one charge's electrons are changing their state there or before it, and a dash one that wasn't obtained.", "points": ["-1.10 | -6.27 | 2.612 | (5.868)", "-0.84 | -4.75 | 1.418 | (4.484)", "-0.57 | -3.26 | 0.627 | 3.357", "-0.31 | -1.78 | 0.172 | 2.407", "0.00 | 0.00 | 0.000 | 1.484", "0.17 | 0.95 | 0.041 | 1.084", "0.33 | 1.89 | 0.154 | 0.741", "0.50 | 2.84 | 0.318 | 0.453", "0.67 | 3.79 | 0.503 | 0.223", "0.83 | 4.74 | (0.660) | 0.063", "1.00 | 5.68 | (0.741) | 0.000", "1.26 | 7.15 | (0.960) | 0.225", "1.40 | 7.98 | (1.377) | 0.657", "1.55 | 8.81 | (2.149) | 1.471", "1.68 | 9.53 | – | 2.683"]}, "host_crystal": {"primitive_cell_Å": ["5.0785 5.0785 5.0785", "5.0785 -5.0785 -5.0785", "-5.0785 5.0785 -5.0785"], "supercell_matrix": [[-1, 1, 0], [-1, -1, -2], [-1, -2, -1]], "nearest_image_Å": 14.4, "means_over_directions_in_r²SCAN": {"optical_permittivity": 4.31, "static_permittivity": 10.5, "mean_longitudinal_optical_phonon_meV": 70}, "masses_of_one_band_and_valley_in_HSE06": {"electron": {"density_of_states": 0.22, "harmonic_mean": 0.22}, "hole": {"density_of_states": 5.0, "harmonic_mean": 4.4}}}, "notes_on_the_results": {"notes_with_values_in_HSE06_unless_they_name_another_method": ["In HSE06, DD-r²SCAN, HISS and r²SCAN an atom moves by over 0.6 Å, so one straight vibration describes the change only roughly."]}, "run_times": ["HSE06 relaxation and search for lower electronic states in our DFT code, 2 runs (161 atoms): 377 to 561 s each on 32 vCPUs (AMD EPYC).", "HSE06 relaxation and search for lower electronic states in our DFT code (161 atoms): 24 s on one H100.", "HSE06 in our DFT code: both charges' relaxations, the points of both curves, and the searches for lower electronic states (161 atoms): 255 s on one H100.", "HSE06 relaxation of the perfect supercell, and band edges in the primitive cell, in our DFT code (160 atoms): 18 s on one H200.", "HSE06 electron–phonon couplings with the band edges in our DFT code (161 atoms): 250 s on one H100.", "DD-r²SCAN in our DFT code: both charges' relaxations, the points of both curves, and the searches for lower electronic states (161 atoms): 415 s on one H100.", "DD-r²SCAN relaxation of the perfect supercell, and band edges in the primitive cell, in our DFT code (160 atoms): 16 s on one H100.", "HISS in our DFT code: both charges' relaxations, the points of both curves, and the searches for lower electronic states (161 atoms): 340 s on one H100.", "HISS relaxation of the perfect supercell, and band edges in the primitive cell, in our DFT code (160 atoms): 38 s on one H200.", "r²SCAN in our DFT code: both charges' relaxations, the points of both curves, and the searches for lower electronic states (161 atoms): 1,547 s on 32 vCPUs (Intel Xeon).", "r²SCAN relaxation of the perfect supercell, and band edges in the primitive cell, in our DFT code (160 atoms): 84 s on 32 vCPUs (Intel Xeon)."]}